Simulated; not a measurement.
{"formula": "ZnGaAlO4", "space_group": "Imma", "property": "thermal expansion", "method": {"name": "the quasi-harmonic approximation to first order (Grüneisen's relation), by finite displacements in r²SCAN", "program": "The DFT code for the forces and stresses, with our own scripts for the phonons and their sums", "known_error": "In our test of r²SCAN on 31 insulators without moments, mostly simple and all bonded in three dimensions, the mean coefficient near 300 K was typically 9% from the measured one, and nine in ten were within 20%, while the seven whose axes were compared, all uniaxial, were typically 1 × 10⁻⁶/K off along an axis and 4 at worst, which a crystal that expands more may exceed."}, "notes": ["The phonons are frozen waves at 4 special wavevectors, in supercells of up to 56 atoms, with the crystal pulled and pushed by up to 0.8%.", "The modes and the stiffness are kept as at 0 K, so above 300 K a real crystal's coefficient usually rises further than these do.", "The full quasi-harmonic approximation, which lets the crystal soften as it swells and here, as a simplification, takes each frequency as a straight line in the strain, tends to overshoot in insulators.", "The listed modes are at the volume of 0 K, and their Grüneisen parameters are for pressure from all sides. A single mode's is less sure than a group's, above all at a low frequency.", "Left out are defects, melting and other changes of phase, and any anharmonicity beyond the modes' shift with strain.", "A mean coefficient is over the directions, and at one temperature unless a range is named. The bulk moduli are Reuss's bound. Those at 0 and 300 K are the static lattice's at those temperatures' volumes, so they have only the softening that comes from swelling. The modes are grouped by frequency, and their Grüneisen parameters are weighted by heat capacity. Those, the thermal pressures and any compliances are at the volume of 0 K with zero-point motion, and the mean coefficient is the thermal pressure over three times the modulus there.", "Wavevectors q are in the reciprocal axes of the conventional cell.", "The remaining notes are on the crystal's structure and ground state.", "The gap in r²SCAN is typically 20 to 30% too narrow, by our tests."], "structure": {"cell": {"a": 5.76, "b": 5.835, "c": 8.22}, "sites": [["Zn", "4e", 0, 0.25, 0.6266], ["Ga", "4a", 0, 0, 0], ["Al", "4c", 0.25, 0.25, 0.25], ["O", "8h", 0, 0.0309, 0.2414], ["O", "8i", 0.2298, 0.25, 0.0176]], "relaxed_in": "r²SCAN", "starting_structure": "a calculated one from the Alexandria database"}, "values": {"mean_linear_expansion_at_300_K_1e-6_per_K": 6.3, "expansion_by_axis_at_300_K_1e-6_per_K": {"a": 6.3, "b": 5.7, "c": 6.7}, "thermal_pressure_by_axis_at_300_K_MPa_per_K": {"a": 3.7, "b": 3.7, "c": 3.8}, "compliances_at_0_K_per_TPa": {"S11": 3.8, "S22": 3.84, "S33": 5.96, "S12": 0.02, "S13": -2.04, "S23": -2.26}, "mean_linear_expansion_by_temperature_1e-6_per_K": {"100 K": 1.5, "200 K": 4.4, "300 K": 6.3, "400 K": 7.2, "500 K": 7.8, "700 K": 8.3, "1000 K": 8.6, "1300 K": 8.8}, "mean_linear_expansion_from_300_to_1000_K_1e-6_per_K": 8.0, "fully_quasi_harmonic_expansion_at_300_K_1e-6_per_K": 6.4, "mean_gruneisen_parameter_at_300_K": 1.24, "mean_frequency_by_third_of_the_modes_cm-1": {"lowest": 197, "middle": 415, "highest": 608}, "gruneisen_parameter_by_third_of_the_modes": {"lowest": 0.9, "middle": 1.5, "highest": 1.4}, "part_of_mean_expansion_by_third_of_the_modes_1e-6_per_K": {"lowest": 2.1, "middle": 2.6, "highest": 1.6}, "thermal_pressure_at_300_K_MPa_per_K": 3.7, "zero_point_swelling_percent_of_volume": 0.83, "volume_at_300_K_Å3_per_atom": 9.97, "density_at_300_K_g_per_cm3": 5.38, "static_bulk_modulus_GPa": 204, "bulk_modulus_at_0_K_GPa": 198, "bulk_modulus_at_300_K_GPa": 196, "heat_capacity_at_constant_pressure_at_300_K_J_per_K_mol_atoms": 18.1, "specific_heat_at_300_K_J_per_g_K": 0.562, "calculated_wavevectors": [{"at": "q = (0, 1/2, 0)", "percent_of_zone": 25.0, "modes_as_cm-1_and_gruneisen_parameter": [[96, 0.4], [124, 0.4], [141, 0.4], [157, 0.8], [171, 1.52], [175, 1.22], [204, 0.44], [212, 0.93], [214, 1.01], [217, 1.57], [228, 0.91], [232, 1.19], [235, 1.15], [329, 1.41], [348, 1.82], [357, 1.68], [359, 1.58], [379, 1.51], [383, 1.14], [397, 1.56], [405, 0.75], [419, 1.76], [430, 1.8], [456, 2.03], [465, 1.59], [465, 1.4], [474, 1.26], [503, 1.67], [507, 1.7], [514, 1.26], [545, 1.69], [552, 1.17], [561, 1.03], [572, 1.32], [590, 1.75], [599, 1.55], [609, 1.27], [617, 1.23], [662, 1.2], [717, 1.23], [722, 1.22], [730, 1.23]]}, {"at": "q = (0, 0, 1/2)", "percent_of_zone": 25.0, "modes_as_cm-1_and_gruneisen_parameter": [[89, 0.2], [91, 0.2], [138, 1.5], [149, 0.6], [173, 0.49], [174, 1.19], [175, 0.81], [182, 1.23], [202, 1.0], [205, 1.18], [217, 0.83], [231, 0.84], [286, 1.28], [313, 1.38], [352, 1.56], [353, 1.71], [365, 1.85], [376, 1.55], [381, 1.52], [392, 1.33], [410, 0.9], [426, 1.6], [429, 1.25], [443, 1.85], [447, 1.74], [458, 2.05], [469, 1.49], [507, 1.55], [513, 1.56], [521, 1.2], [530, 1.48], [559, 1.12], [570, 0.97], [582, 1.73], [588, 1.57], [588, 1.69], [620, 1.26], [623, 1.14], [651, 1.3], [716, 1.3], [725, 1.19], [733, 1.17]]}, {"at": "q = (1/2, 0, 0)", "percent_of_zone": 25.0, "modes_as_cm-1_and_gruneisen_parameter": [[92, 0.3], [124, 0.4], [149, 0.5], [158, 0.8], [163, 0.8], [171, 1.36], [175, 0.73], [187, 1.11], [190, 1.15], [215, 1.22], [217, 1.33], [281, 1.11], [319, 1.48], [334, 1.61], [340, 1.43], [347, 1.13], [376, 1.64], [384, 1.91], [392, 1.11], [394, 1.77], [402, 1.64], [412, 1.28], [414, 1.28], [417, 1.8], [449, 1.79], [478, 0.81], [488, 1.42], [490, 1.46], [504, 1.87], [535, 1.23], [536, 1.68], [564, 1.44], [569, 1.77], [572, 0.96], [589, 1.55], [595, 1.27], [605, 1.26], [625, 1.38], [664, 1.33], [711, 1.22], [712, 1.28], [732, 1.16]]}, {"at": "q = (1/2, 1/2, 1/2)", "percent_of_zone": 25.0, "modes_as_cm-1_and_gruneisen_parameter": [[138, 0.4], [138, 0.4], [148, 0.3], [148, 0.3], [176, 1.51], [176, 1.51], [192, 1.06], [192, 1.06], [208, 1.17], [208, 1.17], [254, 1.26], [254, 1.26], [324, 1.37], [324, 1.37], [344, 1.34], [344, 1.34], [375, 1.59], [375, 1.59], [391, 1.3], [391, 1.3], [410, 1.64], [410, 1.64], [412, 1.69], [412, 1.69], [480, 1.49], [480, 1.49], [500, 1.38], [500, 1.38], [512, 1.39], [512, 1.39], [561, 1.48], [561, 1.48], [574, 1.7], [574, 1.7], [594, 1.05], [594, 1.05], [610, 1.38], [610, 1.38], [678, 1.29], [678, 1.29], [720, 1.22], [720, 1.22]]}]}, "ground_state": {"method": "r²SCAN", "program": "dft", "energy_above_hull_meV_per_atom": 8, "magnetic_order": "none"}, "notes_on_the_results": {"notes": ["As a check, a set that samples the zone more coarsely (2 special wavevectors, in supercells of up to 28 atoms) gives a mean coefficient of 6.2 × 10⁻⁶/K and a mean Grüneisen parameter of 1.22, both at 300 K. Along an axis the two sets' coefficients differ by up to 0.5 × 10⁻⁶/K. Both sets were chosen by the learned potentials PET-OMAD and PET-MAD, which give 7.0 and 6.4 × 10⁻⁶/K for the mean coefficient at 300 K, on structures that the potentials relaxed and DFT didn't.", "In the coarser set of wavevectors, the Grüneisen parameters of the groups of modes differ by up to 0.05, and their mean frequencies by up to 1%.", "No mode at these wavevectors has a negative Grüneisen parameter.", "In DFT the crystal has no imaginary mode at the wavevectors that were calculated for these numbers, near the volume that zero-point motion gives it. It is stable throughout the zone in the learned potentials PET-OMAD, PET-MAD and PET-OMat, on structures that the potentials relaxed and DFT didn't.", "A separate calculation of its harmonic spectrum, by frozen waves, found no imaginary mode at its own wavevectors."]}, "run_times": {"this_property": ["The learned potential PET-OMAD, relaxation, and quasi-harmonic phonons in supercells (14-atom unit cell): 2.9 min on 4 vCPUs (AMD EPYC).", "The learned potential PET-MAD, relaxation, and quasi-harmonic phonons in supercells (14-atom unit cell): 2.8 min on 4 vCPUs (AMD EPYC).", "The learned potential PET-OMat, relaxation, and quasi-harmonic phonons in supercells (14-atom unit cell): 3.0 min on 4 vCPUs (AMD EPYC).", "r²SCAN single point, 194 runs: from 9 s (14 atoms, 192 k-points) to 60 s (28 atoms, 32 k-points) on 4 vCPUs, summing to 2.0 h.", "r²SCAN single point, 162 runs (56 atoms): from 9 s (16 k-points) to 63 s (3×3×3 k-mesh) on 16 vCPUs, summing to 60 min.", "Together these used 25 vCPU-hours."]}}